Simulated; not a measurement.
{"material": "amorphous SiO₂/largely crystalline HfO₂ with an oxide layer of 75% Pa and 25% Eu", "family": "dipole layers between amorphous silica and largely crystalline hafnia", "design": {"dopant": "Pa", "codopant": "Eu", "share": 25}, "added_cations_1e14_per_cm2": {"Eu": 1.81, "Pa": 5.44}, "method": "Learned potentials made this structure. NEP89 quenched the two films, and PET-MAD relaxed them, and then, with every mass set to 25 u, melted the middle of the stack at 5000 K, held it at 3200 K for 4.5 ps, cooled it to 1400 K in 9 ps and then to 100 K, and relaxed it. r²SCAN in VASP at 420 eV (PAW, Γ point, dipole correction) then relaxed it for up to 12 steps, towards 0.12 eV/Å. Atoms tagged 0 stayed where the potentials put them, and those tagged 2 moved as one body. A threshold shift is the vacuum step of a blank, which is the same stack with a layer of HfO₂, less this stack's. The learned potential is poor for open 4f shells, so it melted Y in place of Eu, and only the DFT relaxation tells the two apart. There Eu is trivalent, with its 4f electrons held in the core, so their levels are left out of the gap. Our DFT code has no PAW file of Eu, Gd or Yb with 4f in the core, so VASP calculated these cells. The undoped ones are our DFT code's.", "check_against_measurements": "This method missed its check: for six elements, differences between mean shifts were 0.32 V off, where 0.25 was allowed and predicting no change gives 0.44. That supports a large change's direction, and not its size. The other quantities are unchecked. No measured shift was compared for Eu. No measured shift was compared for Pa.", "limits": "There is no silicon channel, gate metal or fixed charge, and the layer was put at the interface by hand. The potentials have no explicit long-range electrostatics. PET-MAD's energies favour large dipoles more than r²SCAN's do, so it probably exaggerates differences between layers. The slab's free faces can set its gap. The melt's height is fixed by an assumed volume for each oxide, which the added thickness mostly repeats.", "note": "This is one small glass. Its step scatters from glass to glass by 0.6 to 1.2 V, depending on the layer, so only the mean of many is a prediction. A state's shares are of its weight inside VASP's PAW spheres, and another division would give other shares.", "zero_of_the_shifts": "The blank only adds HfO₂ to HfO₂, which should shift nothing, yet its vacuum step lies 0.26 ± 0.05 V from that of the stack with no layer, for an unknown cause. So the zero of these shifts is unsure by about that much, and those from the blank were mostly more negative than the measured ones.", "threshold_shift_of_all_cells_V": {"mean": -0.34, "standard_error": 0.055, "cells": 128, "mean_from_the_stack_with_no_layer": -0.075}, "r2SCAN": {"vacuum_step_hafnia_less_silica_eV": 0.05, "slab_gap_eV": 2.776, "highest_filled_state_shares": {"Si": 0.0, "O": 0.91, "Hf": 0.04, "Pa": 0.04, "Eu": 0.02}, "lowest_empty_state_shares": {"Si": 0.0, "O": 0.01, "Hf": 0.0, "Pa": 0.99, "Eu": 0.0}, "threshold_shift_V": -1.446, "largest_force_left_eV_per_angstrom": 0.151, "dopants": {"Eu": {"effective_coordination_number": 5.49, "oxygen_bond_angstrom": 2.339, "share_of_its_oxygens_on_Si": 0.33, "share_of_its_oxygens_on_Hf": 0.75}, "Pa": {"effective_coordination_number": 5.44, "oxygen_bond_angstrom": 2.16, "share_of_its_oxygens_on_Si": 0.38, "share_of_its_oxygens_on_Hf": 0.62}}, "Si_O_Si_bridges": 40, "oxygens_on_one_Si": 15, "O_O_bonds": 0}, "structure_from_the_learned_potentials": {"cell_angstrom": [10.5, 10.5, 30.0], "elements": "Si O O Si O O O O O O O O O O Si O O O O Si O Si O Si O O O Si O O Si O Si Si O O O O O Si O O Si Si Si Si Si O O O O O O Si Si O O O Si Si Si Si O O O O O O Si Si O O O O Hf O O Hf Hf O O Hf O O O O O Hf Hf O O Hf Hf O O Hf O O O O O Hf O O O Hf Hf Hf O O Hf O O O Hf O O O O O O O O Hf O Hf Hf Hf Hf O O O O O O O O Hf Hf Hf Hf O O O O O O Pa Pa O O O O O Pa Pa O O Eu O Pa Eu O O O Pa O O O O", "tags": "10011111001101001000000010101101100110010001010000011001001111001111100122122122222111111222112121112121222112121222112211221121211122121222111111111111111111111111111111", "positions_angstrom": [[5.757, 4.879, 9.973], [6.033, 1.217, 6.492], [3.886, 8.082, 8.808], [2.142, 1.481, 11.44], [3.121, 1.619, 14.474], [10.107, 8.835, 11.669], [9.781, 0.499, 10.174], [6.132, 3.252, 10.202], [4.447, 2.524, 8.218], [1.002, 2.716, 5.455], [3.566, 1.082, 12.077], [8.402, 3.112, 11.751], [8.086, 0.843, 8.177], [1.672, 8.1, 10.125], [3.244, 1.565, 8.748], [6.092, 9.52, 8.024], [2.103, 5.23, 11.68], [9.304, 9.105, 8.226], [6.905, 5.936, 6.22], [1.547, 9.244, 6.059], [5.449, 5.414, 8.471], [9.769, 4.477, 8.687], [0.288, 3.91, 7.587], [2.596, 6.413, 6.182], [6.311, 0.367, 12.473], [10.462, 9.365, 5.78], [7.87, 9.708, 10.699], [6.982, 0.121, 7.194], [1.768, 7.206, 15.339], [4.572, 5.312, 10.946], [2.14, 1.703, 6.07], [7.285, 5.292, 10.443], [3.622, 5.162, 12.248], [4.805, 9.402, 8.995], [7.857, 9.764, 6.126], [8.682, 3.35, 9.174], [1.726, 8.454, 13.007], [8.753, 5.523, 7.997], [1.642, 5.239, 5.584], [6.718, 1.236, 16.276], [5.622, 3.816, 6.319], [9.032, 7.354, 6.163], [8.516, 5.862, 6.433], [6.346, 9.464, 11.711], [4.952, 2.414, 6.668], [9.315, 10.249, 11.58], [9.152, 8.893, 6.591], [4.192, 6.049, 6.162], [2.104, 0.169, 5.518], [2.278, 7.878, 5.477], [9.487, 4.816, 5.572], [2.626, 2.152, 10.065], [1.486, 0.007, 11.325], [5.515, 5.344, 6.835], [2.284, 7.912, 8.559], [5.282, 9.442, 10.505], [2.138, 6.531, 7.737], [2.01, 1.713, 7.706], [8.748, 10.281, 9.198], [1.24, 8.903, 11.515], [0.75, 4.324, 11.602], [7.73, 3.677, 10.44], [3.814, 0.082, 8.586], [1.738, 9.137, 7.662], [0.098, 4.71, 10.122], [9.112, 0.622, 12.84], [4.005, 6.319, 13.319], [6.854, 10.431, 17.241], [2.108, 8.656, 14.654], [0.465, 4.179, 5.997], [3.65, 2.209, 5.72], [3.715, 9.024, 14.605], [7.355, 10.122, 24.479], [2.108, 3.111, 24.496], [2.303, 8.436, 20.367], [2.108, 10.116, 24.484], [4.551, 6.608, 24.545], [7.744, 8.391, 16.786], [5.98, 3.112, 23.005], [9.795, 3.115, 24.542], [7.355, 3.119, 24.472], [0.735, 10.117, 23.012], [9.797, 6.619, 24.536], [6.432, 8.789, 15.296], [4.271, 6.772, 16.723], [3.75, 3.775, 13.074], [4.085, 1.602, 17.844], [2.356, 4.755, 20.359], [7.606, 5.003, 20.381], [2.107, 6.619, 24.495], [4.551, 3.106, 24.54], [0.737, 3.118, 23.021], [1.921, 1.323, 20.357], [6.185, 3.236, 20.887], [10.12, 4.866, 22.727], [5.434, 6.564, 18.604], [2.144, 8.364, 22.532], [4.05, 7.859, 19.502], [6.092, 10.254, 20.872], [6.729, 8.211, 18.671], [7.392, 8.366, 22.527], [4.982, 3.045, 18.954], [10.118, 8.368, 22.721], [1.569, 6.556, 20.906], [2.147, 4.869, 22.539], [8.65, 8.367, 24.109], [3.399, 1.359, 24.118], [3.393, 0.551, 16.234], [0.909, 10.024, 20.944], [7.393, 4.874, 22.523], [7.56, 1.49, 20.533], [4.55, 10.109, 24.543], [3.78, 5.156, 18.844], [9.796, 10.117, 24.535], [8.646, 1.366, 24.106], [7.39, 1.367, 22.521], [6.922, 6.381, 16.843], [6.079, 6.277, 20.638], [10.119, 1.37, 22.722], [4.864, 1.36, 22.721], [0.086, 2.099, 14.672], [9.028, 7.641, 15.522], [4.869, 4.863, 22.73], [3.399, 8.358, 24.118], [3.406, 2.874, 20.221], [2.535, 5.724, 17.042], [8.647, 4.866, 24.11], [7.801, 4.411, 17.004], [5.981, 10.112, 23.01], [1.296, 4.755, 18.628], [8.611, 4.539, 15.128], [5.349, 0.999, 15.375], [2.143, 1.371, 22.533], [4.867, 8.36, 22.727], [6.352, 4.625, 18.656], [7.357, 6.618, 24.489], [1.158, 2.7, 11.958], [0.738, 6.617, 23.018], [5.986, 6.613, 23.015], [3.402, 4.86, 24.123], [10.231, 3.428, 18.953], [8.874, 4.999, 18.605], [1.784, 1.841, 16.605], [0.919, 8.209, 19.002], [0.959, 3.249, 20.846], [0.898, 4.872, 15.972], [6.594, 3.099, 13.818], [1.884, 3.239, 14.99], [9.447, 8.57, 19.813], [6.56, 2.79, 16.817], [8.766, 3.106, 20.351], [4.129, 9.526, 17.315], [8.768, 10.438, 20.294], [3.374, 4.258, 16.096], [8.734, 2.678, 13.835], [5.206, 9.965, 18.979], [0.57, 1.49, 18.9], [9.293, 9.354, 17.747], [10.288, 0.808, 16.737], [6.232, 8.186, 12.641], [5.041, 1.931, 13.259], [10.215, 6.194, 14.681], [10.41, 4.686, 12.943], [3.257, 10.352, 20.04], [8.129, 1.201, 15.422], [5.209, 7.452, 14.629], [9.335, 2.794, 17.303], [1.546, 9.917, 15.536], [8.866, 6.744, 20.512], [6.281, 1.537, 19.069]]}, "structure_after_r2SCAN": {"cell_angstrom": [10.5, 10.5, 30.0], "elements": "Si O O Si O O O O O O O O O O Si O O O O Si O Si O Si O O O Si O O Si O Si Si O O O O O Si O O Si Si Si Si Si O O O O O O Si Si O O O Si Si Si Si O O O O O O Si Si O O O O Hf O O Hf Hf O O Hf O O O O O Hf Hf O O Hf Hf O O Hf O O O O O Hf O O O Hf Hf Hf O O Hf O O O Hf O O O O O O O O Hf O Hf Hf Hf Hf O O O O O O O O Hf Hf Hf Hf O O O O O O Pa Pa O O O O O Pa Pa O O Eu O Pa Eu O O O Pa O O O O", "tags": "10011111001101001000000010101101100110010001010000011001001111001111100122122122222111111222112121112121222112121222112211221121211122121222111111111111111111111111111111", "positions_angstrom": [[5.816, 4.941, 9.969], [6.033, 1.217, 6.492], [3.886, 8.082, 8.808], [2.298, 1.525, 11.458], [3.441, 1.753, 14.288], [10.191, 8.904, 11.656], [9.948, 0.52, 10.081], [6.129, 3.299, 10.236], [4.447, 2.524, 8.218], [1.002, 2.716, 5.455], [3.819, 1.212, 11.872], [8.531, 3.036, 11.592], [8.086, 0.843, 8.177], [1.707, 8.142, 10.134], [3.244, 1.565, 8.748], [6.092, 9.52, 8.024], [2.201, 5.32, 11.648], [9.304, 9.105, 8.226], [6.905, 5.936, 6.22], [1.547, 9.244, 6.059], [5.449, 5.414, 8.471], [9.769, 4.477, 8.687], [0.288, 3.91, 7.587], [2.596, 6.413, 6.182], [6.459, 0.428, 12.358], [10.462, 9.365, 5.78], [7.997, 9.804, 10.649], [6.982, 0.121, 7.194], [2.038, 7.405, 15.41], [4.674, 5.507, 10.91], [2.14, 1.703, 6.07], [7.37, 5.288, 10.399], [3.741, 5.312, 12.212], [4.805, 9.402, 8.995], [7.857, 9.764, 6.126], [8.667, 3.336, 9.077], [1.767, 8.411, 13.04], [8.753, 5.523, 7.997], [1.642, 5.239, 5.584], [7.03, 1.496, 16.094], [5.622, 3.816, 6.319], [9.032, 7.354, 6.163], [8.516, 5.862, 6.433], [6.499, 9.508, 11.622], [4.952, 2.414, 6.668], [9.48, 10.362, 11.538], [9.152, 8.893, 6.591], [4.192, 6.049, 6.162], [2.104, 0.169, 5.518], [2.278, 7.878, 5.477], [9.487, 4.816, 5.572], [2.54, 2.166, 10.01], [1.626, 0.048, 11.47], [5.515, 5.344, 6.835], [2.284, 7.912, 8.559], [5.355, 9.437, 10.487], [2.138, 6.531, 7.737], [2.01, 1.713, 7.706], [8.825, 10.32, 9.182], [1.326, 8.937, 11.546], [0.886, 4.356, 11.517], [7.761, 3.657, 10.378], [3.814, 0.082, 8.586], [1.738, 9.137, 7.662], [0.164, 4.688, 10.07], [9.363, 0.779, 12.774], [4.105, 6.427, 13.309], [7.235, 10.685, 17.031], [2.399, 8.785, 14.608], [0.465, 4.179, 5.997], [3.65, 2.209, 5.72], [3.993, 9.038, 14.365], [7.865, 10.46, 24.171], [2.617, 3.449, 24.188], [2.768, 8.759, 20.104], [2.618, 10.454, 24.176], [5.061, 6.946, 24.237], [8.057, 8.638, 16.544], [6.49, 3.449, 22.697], [10.305, 3.453, 24.234], [7.865, 3.456, 24.164], [1.245, 10.454, 22.704], [10.306, 6.956, 24.228], [6.65, 8.983, 15.142], [4.577, 6.98, 16.502], [3.937, 3.873, 12.918], [4.453, 1.816, 17.683], [2.77, 5.07, 20.093], [8.074, 5.351, 20.1], [2.617, 6.956, 24.187], [5.061, 3.444, 24.232], [1.247, 3.455, 22.713], [2.407, 1.646, 20.079], [6.621, 3.551, 20.58], [10.63, 5.204, 22.419], [5.793, 6.83, 18.374], [2.653, 8.702, 22.225], [4.486, 8.165, 19.27], [6.645, 10.574, 20.601], [7.029, 8.47, 18.367], [7.902, 8.703, 22.22], [5.417, 3.341, 18.722], [10.628, 8.705, 22.413], [1.998, 6.889, 20.614], [2.656, 5.206, 22.232], [9.16, 8.704, 23.802], [3.909, 1.696, 23.81], [3.74, 0.779, 16.105], [1.349, 10.357, 20.653], [7.903, 5.212, 22.215], [7.994, 1.806, 20.235], [5.06, 10.446, 24.235], [4.178, 5.438, 18.619], [10.306, 10.454, 24.227], [9.156, 1.704, 23.798], [7.9, 1.705, 22.213], [7.218, 6.636, 16.509], [6.521, 6.581, 20.353], [10.629, 1.707, 22.414], [5.374, 1.697, 22.413], [0.333, 2.341, 14.598], [9.317, 7.961, 15.208], [5.379, 5.2, 22.422], [3.909, 8.696, 23.81], [3.831, 3.196, 19.958], [2.824, 5.925, 16.809], [9.157, 5.204, 23.802], [8.152, 4.642, 16.807], [6.491, 10.45, 22.702], [1.672, 5.068, 18.377], [8.92, 4.764, 14.94], [5.661, 1.211, 15.205], [2.653, 1.709, 22.225], [5.377, 8.698, 22.419], [6.759, 4.929, 18.397], [7.867, 6.955, 24.181], [1.348, 2.779, 11.995], [1.248, 6.955, 22.71], [6.496, 6.95, 22.707], [3.912, 5.197, 23.815], [10.63, 3.716, 18.719], [9.294, 5.294, 18.298], [2.145, 2.075, 16.392], [1.35, 8.602, 18.762], [1.4, 3.568, 20.561], [1.22, 5.042, 15.711], [6.845, 3.263, 13.616], [2.192, 3.41, 14.789], [9.936, 8.942, 19.648], [6.847, 3.052, 16.621], [9.193, 3.462, 20.111], [4.467, 9.758, 17.111], [9.283, 10.898, 19.798], [3.674, 4.426, 15.906], [9.018, 2.906, 13.686], [5.632, 10.252, 18.752], [1.03, 1.831, 18.649], [9.627, 9.469, 17.549], [10.596, 1.004, 16.601], [6.503, 8.217, 12.538], [5.289, 2.052, 13.124], [10.521, 6.462, 14.423], [10.459, 4.724, 12.784], [3.738, 10.646, 19.866], [8.401, 1.46, 15.206], [5.52, 7.526, 14.546], [9.586, 3.011, 17.173], [1.91, 10.113, 15.404], [9.291, 7.066, 20.183], [6.663, 1.804, 18.813]]}, "run_times": ["melt and quench of 2 cells with the learned potential PET-MAD, 64 runs (170 atoms): 2,748 to 5,863 s each on 4 vCPUs (AMD EPYC, Intel Xeon).", "r²SCAN relaxation in VASP, 128 runs (170 atoms): 1,240 to 6,112 s each on 16 vCPUs (AMD EPYC, Intel Xeon).", "HSE06 single point in VASP, 4 runs (170 atoms): 1,778 to 3,280 s each on 16 vCPUs (AMD EPYC)."]}